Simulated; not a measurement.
{"formula": "Na2Te", "space_group": "Fm-3m", "property": "surface energy and band edges", "of": {"face": "(1 1 0)", "termination": "half a plane of Na2Te, with Na2Te at 2.56 Å beneath it as cut"}, "method": {"name": "r²SCAN+rVV10 on a slab, with HSE06 for the band edges that are marked so", "program": "dft", "known_error": "In our tests on ten faces, ionisation energies were on average 0.4 eV off in HSE06 and 0.8 in r²SCAN, and up to 1.1 and 1.7 too low (MgO), and seven faces' affinities 0.3 and 0.4 eV off on average, and up to 0.9 and 1.2; the surface energy is untested."}, "notes": ["The band edges are the crystal's own, and leave out the face's states in the gap.", "The cut leaves half of one plane on each side, and a face that ends in a whole plane can have very different values.", "The cut breaks 10.8 Na–Te (3.13 Å) bonds per nm², for the two new faces together.", "The slab is bare and stoichiometric. A learned potential (PET-OMat) chose its cut and starting positions, from which r²SCAN+rVV10 relaxed it, with its middle held. A reconstruction may have been missed.", "The remaining notes are on the crystal's structure and ground state.", "The gap in r²SCAN+rVV10 is typically 20 to 30% too narrow, by our tests.", "With spin–orbit coupling a gap in r²SCAN+rVV10 is usually too narrow, so it needn't be nearer the real one than the gap without."], "caution": "The crystal's structure or ground state is in some doubt; see the notes after the results.", "values": {"surface_energy_J_per_m2": 0.36, "ionisation_energy_eV": 4.87, "electron_affinity_eV": 2.23, "ionisation_energy_hse06_eV": 5.11, "electron_affinity_hse06_eV": 2.18, "gap_at_face_eV": 2.39, "filled_surface_states_above_valence_top_eV": 0.25, "tensile_surface_stress_averaged_over_directions_N_per_m": 0.1, "outer_atoms_move_out_from_slab_middle_A": {"Te": -0.03, "Na": -0.08}}, "structure": {"cell": {"a": 7.24}, "sites": [["Na", "8c", 0.25, 0.25, 0.25], ["Te", "4a", 0, 0, 0]], "relaxed_in": "r²SCAN+rVV10", "starting_structure": "a measured one from the Crystallography Open Database", "slab": {"atoms": 48, "thickness_A": 20.5, "surface_cell": {"a": 5.12, "b": 14.48, "gamma": 90.0}}}, "ground_state": {"method": "r²SCAN+rVV10", "program": "dft", "energy_above_hull_meV_per_atom": 0, "magnetic_order": "none"}, "notes_on_the_results": {"notes": ["The values leave out spin–orbit coupling, which takes the crystal's gap from 2.64 to 2.40 eV, and can move both band edges.", "Another cut of this face gives 0.38 J/m².", "The remaining notes are on the crystal's structure and ground state.", "Learned potentials relaxed some other structures of this formula and put them higher, and DFT didn't calculate them, so one may still be lower."]}, "run_times": {"this_property": ["The learned potential PET-OMat, first guess at the structure, which DFT may not use (3 atoms): 8 s on 4 vCPUs (AMD EPYC).", "The learned potential PET-OMat, screening and relaxations of candidate slabs, 3 runs (at most 128 atoms): from 24 s (1 face) to 2.1 min (8 faces) on 16 vCPUs, summing to 2.9 min.", "r²SCAN+rVV10 relaxation in a fixed cell (12 atoms, 16 k-points, cell with vacuum, 4 steps): 9 s on 4 vCPUs (Intel Xeon).", "r²SCAN+rVV10 relaxation in a fixed cell, 7 runs (cell with vacuum): from 9 s (18 atoms, 12 k-points, 4 steps) to 54 s (39 atoms, 8 k-points, 4 steps) on 16 vCPUs, summing to 3.1 min.", "r²SCAN+rVV10 single point, 11 runs: from 5 s (3 atoms, 96 k-points) to 41 s (36 atoms, 3 k-points, cell with vacuum) on 4 vCPUs (Intel Xeon), summing to 2.7 min.", "r²SCAN+rVV10 single point, 5 runs (cell with vacuum): from 11 s (27 atoms, 8 k-points) to 52 s (48 atoms, 8 k-points) on 16 vCPUs, summing to 2.2 min.", "r²SCAN+rVV10 single point with band energies, 4 runs (cell with vacuum): from 17 s (18 atoms, 16 k-points, bands at 12 k-points) to 2.1 min (48 atoms, 8 k-points, bands at 18 k-points) on 16 vCPUs (Intel Xeon), summing to 4.3 min.", "r²SCAN+rVV10 single point with band energies, 2 runs (3 atoms, bands at 1 k-point): 3 s (4×4×4 k-mesh) and 4 s (5×5×5 k-mesh) on 4 vCPUs (Intel Xeon).", "HSE06 single point with band energies (3 atoms, 5×5×5 k-mesh, bands at 1 k-point): 7 s on 16 vCPUs (Intel Xeon).", "HSE06 single point, 4 runs (cell with vacuum): from 19 s (12 atoms, 9 k-points) to 48 s (27 atoms, 9 k-points) on 16 vCPUs, summing to 2.4 min.", "Together these used 4.2 vCPU-hours.", "These runs were for 4 cuts of its faces together."]}}